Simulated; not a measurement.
{"formula": "C10H26Cu3N4O20", "space_group": "P-1", "property": "magnetic ground state among collinear orders", "method": {"name": "r²SCAN+U+rVV10 (U = 3 eV on Cu)", "program": "dft", "known_error": "It can choose the wrong order, or give one to a crystal that really has none, and on three antiferromagnets of divalent Cu in our tests, r²SCAN with a U made the strongest coupling 1.3 to 1.9 times the measured one. Its competing phases and elements may have used any of our builds. Put on one zero, their energies agreed within 0.13 meV per atom in nine of ten, but about one magnetic run in fifty ended in another state."}, "notes": ["The moments are spins alone, and a site's is that within a sphere whose radius is about 0.4 of its atom's shortest bond.", "A label such as N1 counts that element's sites, in the structure's order.", "In our tests on ten oxides and oxychlorides of divalent Cu, the gap in r²SCAN with a U missed measured ones by 0.4 eV on average, and was from 1.0 too narrow to 0.4 too wide."], "caution": "Some of these results are doubtful; see the notes after them.", "structure": {"cell": {"a": 8.498, "b": 8.896, "c": 8.774, "alpha": 97.07, "beta": 101.14, "gamma": 117.15}, "sites": [["N", "2i", 0.0245, 0.0991, 0.2256], ["N", "2i", 0.083, 0.9093, 0.6819], ["H", "2i", 0.0003, 0.3084, 0.0075], ["H", "2i", 0.0716, 0.7796, 0.171], ["H", "2i", 0.1762, 0.5788, 0.7824], ["H", "2i", 0.1311, 0.573, 0.1782], ["H", "2i", 0.3231, 0.2583, 0.9085], ["H", "2i", 0.2282, 0.5888, 0.0399], ["H", "2i", 0.3001, 0.4538, 0.5151], ["H", "2i", 0.3798, 0.6362, 0.8402], ["H", "2i", 0.4096, 0.3921, 0.7979], ["H", "2i", 0.4325, 0.8972, 0.854], ["H", "2i", 0.3834, 0.6607, 0.3092], ["H", "2i", 0.3986, 0.815, 0.4303], ["H", "2i", 0.3751, 0.9367, 0.1224], ["Cu", "1a", 0, 0, 0], ["Cu", "2i", 0.3207, 0.0783, 0.6631], ["C", "2i", 0.0118, 0.2312, 0.445], ["C", "2i", 0.0919, 0.7581, 0.4425], ["C", "2i", 0.1889, 0.3345, 0.4342], ["C", "2i", 0.1899, 0.2453, 0.2929], ["C", "2i", 0.3229, 0.2866, 0.1995], ["O", "2i", 0.0271, 0.6304, 0.3264], ["O", "2i", 0.0934, 0.8013, 0.0694], ["O", "2i", 0.1931, 0.5248, 0.1228], ["O", "2i", 0.2548, 0.8901, 0.4726], ["O", "2i", 0.287, 0.6633, 0.8674], ["O", "2i", 0.2645, 0.1822, 0.061], ["O", "2i", 0.3226, 0.2725, 0.7982], ["O", "2i", 0.494, 0.0068, 0.8235], ["O", "2i", 0.4694, 0.7588, 0.4012], ["O", "2i", 0.4807, 0.4156, 0.2512]], "relaxed_in": "r²SCAN+U+rVV10 (U = 3 eV on Cu)", "starting_structure": "a measured one from the Crystallography Open Database"}, "values": {"magnetic_order": "ferrimagnetic", "kind_of_order_is_decided_in_this_method": false, "net_moment_μB_per_formula_unit": 1.0, "magnetisation_T": 0.021, "site_moments_μB": {"N1": -0.04, "N2": 0.04, "Cu1": -0.72, "Cu2": 0.73, "O4": 0.05, "O6": -0.05}, "list_of_orders": [{"order": "spins opposed in all of the Cu1–Cu2 pairs at 4.31 Å, all of the Cu2–Cu2 pairs at 5.06 Å, all at 5.09 Å and none of the Cu1–Cu2 pairs at 7.32 Å", "energy_meV_per_magnetic_atom": -2.9}, {"order": "spins opposed in all of the Cu1–Cu2 pairs at 4.31 Å, all of the Cu2–Cu2 pairs at 5.06 Å, all at 5.09 Å and all of the Cu1–Cu2 pairs at 7.32 Å", "energy_meV_per_magnetic_atom": -2.9}, {"order": "spins opposed in all of the Cu1–Cu2 pairs at 4.31 Å, all of the Cu2–Cu2 pairs at 5.06 Å, none at 5.09 Å and none of the Cu1–Cu2 pairs at 7.32 Å", "energy_meV_per_magnetic_atom": -2.9}, {"order": "the ground state's order (spins opposed in all of the Cu1–Cu2 pairs at 4.31 Å, none of the Cu2–Cu2 pairs at 5.06 Å, none at 5.09 Å and all of the Cu1–Cu2 pairs at 7.32 Å)", "energy_meV_per_magnetic_atom": -2.8}, {"order": "parallel spins", "energy_meV_per_magnetic_atom": 0}]}, "ground_state": {"method": "r²SCAN+U+rVV10", "program": "dft", "energy_above_hull_meV_per_atom": 123}, "notes_on_the_results": {"notes": ["By their coarse meshes of k-points, the list's energies can be several meV off.", "The crystal's relaxation moved far from the starting structure.", "Its volume ends 11% smaller than in the measured structure from which it began. The calculation leaves out thermal and zero-point expansion.", "The lowest calculated mixture of competing phases rests on the fitted energy of Cu, with which that metal's compounds are usually off by 0.1 eV for each of its atoms, and seldom by over 0.3. Alloys and other metal-rich compounds of Cu are left out in r²SCAN+U+rVV10, and one of them might lower the mixture.", "The magnetic order is undecided, since the lowest states are too close to rank with confidence. One of them has opposed spins and no net moment, and the values are for another. Spins are opposed in all of the Cu1–Cu2 pairs at 4.31 Å and in none of the Cu2–Cu2 pairs at 5.07 Å.", "No state is clearly lower than this one, of those found from 23 collinear starts. The list's distances and energies, per Cu, are from rougher runs with fewer k-points, on the structure relaxed from parallel spins. With the two compared states relaxed and with the full k-points, this state lies 2.8 meV per Cu below parallel spins. The gap depends on the order: in r²SCAN+U+rVV10 and on the same k-points, another state, with opposed spins and no net moment, has a gap that is 0.05 eV wider. The list leaves out further states, from −2.9 up.", "The electrons with a U may settle in several states, and this is the lowest that a search found in this cell."]}}